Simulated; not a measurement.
{"formula": "ZnTiSn(PO4)3", "space_group": "R3c", "property": "effective masses", "method": {"name": "r²SCAN+U without spin–orbit coupling or phonons, as the bare bands' conductivity masses, averaged over each edge's carriers at 300 K", "program": "The DFT code and BoltzTraP2 26.3.1"}, "notes": ["A carrier's mass is the harmonic mean over directions.", "The distance to the next band is the least at one k-point, among the states within 0.1 eV of the edge.", "A density-of-states mass is that of one band with both spins which would hold as many carriers.", "The moments are held in their order, which a real crystal may have lost at 300 K. Another order, even of nearly the same energy, can halve or double a heavy mass.", "These masses can depend strongly on the U, and with the same U two codes differed by a quarter in one of our tests. Real carriers in such a crystal may hop as small polarons, which are left out.", "The remaining notes are on the crystal's structure and ground state.", "r²SCAN+U can choose the wrong magnetic order, or give one to a crystal that really has none.", "A U can give moments to a compound with one d electron that really has none, as it does the metal SrVO₃, and VO₂, whose ions really pair."], "caution": "Some of these results are doubtful; see the notes after them.", "values": {"electron_mass_mₑ": 0.47, "electron_masses_by_direction_mₑ": {"in the ab plane": 0.46, "along c": 0.5}, "electron_density_of_states_mass_mₑ": 0.45, "effective_density_of_conduction_states_at_300_K_per_cm3": 7.5e+18, "conduction_bottom_at": "Γ", "distance_to_the_next_conduction_band_of_its_spin_eV": 0.62, "distance_to_the_conduction_bottom_of_the_other_spin_eV": 0.0, "hole_mass_mₑ": 42, "hole_masses_by_direction_mₑ": {"in the ab plane": 45, "along c": 37}, "hole_density_of_states_mass_mₑ": 11, "effective_density_of_valence_states_at_300_K_per_cm3": 9e+20, "valence_top_at": "Γ", "distance_to_the_next_valence_band_of_its_spin_eV": 0.0, "distance_to_the_valence_top_of_the_other_spin_eV": 2.73}, "structure": {"cell": {"a": 8.685, "c": 20.749}, "sites": [["Zn", "6a", 0, 0, -0.001], ["Ti", "6a", 0, 0, 0.1386], ["Sn", "6a", 0, 0, 0.3508], ["P", "18b", -0.0009, 0.2975, 0.2436], ["O", "18b", 0.0011, 0.2028, 0.3055], ["O", "18b", 0.0128, 0.179, 0.9195], ["O", "18b", 0.1399, 0.4605, 0.8507], ["O", "18b", 0.1644, 0.4836, 0.237]], "relaxed_in": "r²SCAN+U (U = 1.4 eV on Ti)", "starting_structure": "a calculated one from the Materials Project"}, "ground_state": {"method": "r²SCAN+U", "program": "dft", "energy_above_hull_meV_per_atom": 47, "magnetic_order": "ferromagnetic", "kind_of_order_is_decided_in_this_method": false}, "notes_on_the_results": {"notes": ["The gap of these bands, 1.26 eV, is well under HSE06's, 2.20, but HSE06 can overstate the gaps of such compounds, so either may be the nearer.", "The remaining notes are on the crystal's structure and ground state.", "The magnetic order is undecided, since the lowest states are too close to rank with confidence."], "on_the_method": {"known_error": "We have no test on magnets or on bands as narrow as its holes', whose masses depend strongly on the functional and the U, and whose real carriers often hop as small polarons."}}, "run_times": {"this_property": ["r²SCAN+U single point with band energies, 5 runs (36 atoms, 128 k-points, spin-polarised): from 44 s (bands at 19 k-points) to 5.6 min (bands at 320 k-points) on 16 vCPUs (AMD EPYC), summing to 14 min.", "BoltzTraP2, band interpolation and Boltzmann transport (36 atoms, 4 bands, 129 irreducible k-points): 3 s on 4 vCPUs (AMD EPYC).", "Together these used 3.8 vCPU-hours."]}}